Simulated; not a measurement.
{"formula": "RbCdCl3", "space_group": "Pnma", "property": "Bader charges", "method": {"name": "r²SCAN+rVV10, with Bader's analysis of the density", "program": "our DFT code", "known_error": "In our tests on over 100 crystals, our DFT code's and VASP's mean charges of an element differed by 0.01 e in the median, and by about 0.3 e at most, in perchlorates, where our DFT code's match a calculation with all the electrons."}, "notes": ["Sites are numbered by element in the order of the structure's list, and are given only where an element's atoms differ by 0.05 e or more.", "A Bader charge is not an oxidation state: in a salt it's usually smaller, and in an alloy it also counts how the atoms share the space.", "Our own script averages the atoms' charges, and gives any maximum of the density on a bond between two like atoms of a non-metal or metalloid to those atoms.", "The remaining notes are on the crystal's structure and ground state.", "The gap of a halide in r²SCAN+rVV10 is typically 25 to 35% too narrow, by our tests."], "caution": "The crystal's structure or ground state is in some doubt; see the notes after the results.", "structure": {"cell": {"a": 8.882, "b": 4.017, "c": 14.893}, "sites": [["Rb", "4c", 0.0745, 0.25, 0.1736], ["Cd", "4c", 0.334, 0.25, 0.9434], ["Cl", "4c", 0.2125, 0.25, 0.7909], ["Cl", "4c", 0.331, 0.25, 0.5043], ["Cl", "4c", 0.4737, 0.25, 0.1012]], "relaxed_in": "r²SCAN+rVV10", "starting_structure": "a measured one from the Crystallography Open Database"}, "values": {"mean_charges_e": {"Rb": 0.86, "Cd": 1.21, "Cl": -0.69}, "charges_of_unlike_sites_e": {"Cl1": -0.72, "Cl2": -0.69, "Cl3": -0.66}, "mean_basin_volumes_Å3": {"Rb": 26.1, "Cd": 16.1, "Cl": 30.2}}, "ground_state": {"method": "r²SCAN+rVV10", "program": "our DFT code", "energy_above_hull_meV_per_atom": 0, "magnetic_order": "none"}, "notes_on_the_results": {"notes": ["The remaining notes are on the crystal's structure and ground state.", "Learned potentials relaxed some other structures of this formula and put them higher, and DFT didn't calculate them, so one may still be lower."]}, "run_times": {"this_property": ["Our DFT code, r²SCAN+rVV10 single point with Bader charges (20 atoms, 84 k-points): 17 s on 16 vCPUs (AMD EPYC)."]}}